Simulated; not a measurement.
{"step": "Ga–H → bare Ga + H in a nearby bond", "site": "a dangling bond on Ga, backed by three As", "place": "1.0 Å into the GaAs from interface 1, the upper (110) face of GaAs under HfO₂", "stack": "HfO₂ on GaAs(110)", "series": ["H that leaves one passivated site, to end in a nearby bond (at H103, a dangling bond on Ga, backed by three As) in a stack of HfO₂ on GaAs(110), by the charge", "the step X–H → bare X + H in a nearby bond (X is the site's own atom), at the dangling bonds in a stack of HfO₂ on GaAs(110)"], "model": "The clean cell has 217 atoms and is 11.3 × 12.0 Å in the plane. It repeats 16 Å of GaAs and 11 Å of amorphous HfO₂, with no vacuum. The cell is a periodic stack of 16 Å of GaAs(110), at its own r²SCAN lattice in the plane, and 11 Å of amorphous HfO₂, of about 9.7 g/cm³. The channel's two faces have 10 As–Hf, 10 Ga–O, 2 Ga–H and 2 As–H bonds. The film has just enough oxygen to close every shell. The learned potentials NEP89 and PET-MAD melted the film and cooled it over about 160 ps, with restraints that kept the faces' chosen bonds, the layers and a small dipole, and kept it from crystallising. It was chosen from several such quenches for a clean gap and a weak field in the channel, in r²SCAN. r²SCAN made and undid 12 defects in it, to let it settle, and relaxed its atoms and its period. A real interface has many local structures, and this is only one model. Its faces' As was allowed to bond to the film's metal but not to O, which sets a large dipole. One As atom there is threefold. In HSE06 the film's bands, and probably its defects' levels with them, lie 1.1 eV lower against the channel than on a cation-terminated (001) face, and the barrier for electrons is 1.0 eV in place of 2.1.", "method": "Plane-wave PAW DFT in our DFT code, with waves that fade out about a cutoff of 510 eV and end at 561, the one k-point (¼, ¼, ¼) and 0.01 eV of Gaussian smearing. A model of springs sketched routes for this step, with its possible partners and the sides from which they meet. A learned potential followed those, and proposed 4 routes. The meta-GGA r²SCAN took a single point at each one's top, and relaxed the ends of the lowest 2, with all atoms free in a fixed lattice. It ran a climbing-image nudged elastic band of five inner images on 2 of them, and the one with about the lowest top is given, with a preference for the named bonds and for low ends. The screened hybrid HSE06 then relaxed that route's ends and band again. The values in the double range-separated hybrid HISS are single points on HSE06's structures. The values in the GGA RPBE are single points on r²SCAN's structures. The periodic images of each stage's fitted dipole are removed by this study's own model of layered dielectrics. Every functional's start, top and end were solved with a search for lower electronic states. This is one step at one site of one model, and another mechanism can be lower. The energies have no vibrations, tunnelling or temperature.", "known_errors": "Against 10 measured activation energies of H₂'s reaction with dangling bonds and of the H's loss, with zero-point terms, HSE06 was 0.35 eV off on average (16% of their size). That missed our marks, but beat predicting no change between like cases. The others' mean misses were: HISS 0.36 eV (17%), r²SCAN 0.39 eV (18%). At the Si and Ge of a channel, its barriers counted from H₂ in the gas were on average 0.33 eV too low (21%), and its energies to free an H atom 0.48 eV too high (18%). Some of the measured barriers count from H₂ dissolved in the oxide, which could move that first error by 0.1 eV (6%) either way. Those are all in Si, SiGe, SiC or SiO₂, and no other material's, passivant's or step's energy was checked. In 162 cases drawn at random, a wider search from another seed found a top over 0.1 eV lower in r²SCAN for 11, by up to 1.05 eV (65% of its barrier). In 124 cases, VASP's r²SCAN barrier on the same structures differed by 0.01 eV on average (0.9%).", "notes": ["In HSE06 and r²SCAN H218 ends on As86 alone, and not midway in a bond."], "conventions": "The reaction energy is the end's less the start's. Each is this route's own local minimum, with the reactants or the products side by side, and their lowest form can lie well under it. Atoms keep their numbers in the clean stack, but for added ones and the site's own H, which follow those, and z runs across the layers. Each near atom is given in one periodic image, so a bond may cross the cell's edge. An IAO charge is an atom's charge in our DFT code's intrinsic atomic orbitals.", "bonds_in_HSE06": {"broken": ["As86–Ga96", "Ga96–H218"], "formed": ["As86–H218"]}, "barrier_eV": {"HSE06": 1.8, "HISS": 1.98, "r²SCAN": 1.71, "RPBE": 1.58}, "reverse_barrier_eV": {"HSE06": 0.63, "HISS": 0.65, "r²SCAN": 0.53, "RPBE": 0.62}, "reaction_energy_eV": {"HSE06": 1.17, "HISS": 1.33, "r²SCAN": 1.18, "RPBE": 0.97}, "agreement_of_the_functionals": {"spread_of_the_barrier": "0.40 eV, or 22% of HSE06's barrier", "all_give_the_reaction_energy_one_sign": true}, "paths": {"HSE06": {"distance_along_it_angstrom": [0.0, 0.55, 1.28, 1.89, 2.38, 2.96, 3.44], "uncorrected_energy_eV": [0.0, 0.14, 1.13, 1.8, 1.48, 1.22, 1.17], "lengths_angstrom": {"As86–Ga96": [2.48, 2.47, 2.8, 3.14, 3.35, 3.56, 3.5], "As86–H218": [3.39, 3.05, 2.42, 1.95, 1.61, 1.53, 1.53], "Ga91–H218": [4.56, 4.08, 3.54, 3.26, 3.08, 3.0, 2.95], "Ga96–H218": [1.57, 1.56, 1.52, 1.62, 1.87, 2.1, 2.24]}}, "r²SCAN": {"distance_along_it_angstrom": [0.0, 0.56, 1.25, 1.86, 2.36, 2.89, 3.34], "uncorrected_energy_eV": [0.0, 0.15, 1.1, 1.71, 1.43, 1.22, 1.18], "lengths_angstrom": {"As86–Ga96": [2.48, 2.48, 2.82, 3.15, 3.34, 3.52, 3.49], "As86–H218": [3.39, 3.04, 2.45, 1.98, 1.63, 1.54, 1.53], "Ga91–H218": [4.57, 4.09, 3.57, 3.28, 3.09, 3.0, 2.95], "Ga96–H218": [1.56, 1.55, 1.52, 1.6, 1.84, 2.04, 2.2]}}}, "hydrogen's_vibrations_in_r²SCAN": {"moving_atoms_with_all_others_held": ["H218"], "harmonic_modes_per_cm": {"start": [520, 593, 1898], "top": ["618i", 542, 1658], "end": [499, 546, 2023]}, "zero_point_energy_to_add_eV": {"barrier": {"H": -0.05, "D": -0.036}, "reverse_barrier": {"H": -0.054, "D": -0.038}, "reaction_energy": {"H": 0.004, "D": 0.003}}}, "rates": {"about": "Estimates as (kT/h) exp(−barrier/kT), with any zero-point term above, and with no entropy or tunnelling. They are for atoms that already lie as at that end, so the supply of a reactant isn't in them. A barrier under 0.15 eV has none, nor has a path with no top between its ends, or an end that is held or that lies over a dip. The isotope ratio is from the harmonic partition functions of the modes above. An error of 0.1 eV is a factor of 18 at 125 °C, and of 6 at 400 °C.", "forward at 125 °C": {"log10_per_second": {"HSE06": -9.2, "HISS": -11.5, "r²SCAN": -8.1, "RPBE": -6.4}, "spread_in_decades": 5.1, "rate_over_that_with_D_for_every_moving_H": 1.7}, "forward at 400 °C": {"log10_per_second": {"HSE06": 0.0, "HISS": -1.3, "r²SCAN": 0.7, "RPBE": 1.7}, "spread_in_decades": 3.0, "rate_over_that_with_D_for_every_moving_H": 1.5}, "reverse at 125 °C": {"log10_per_second": {"HSE06": 5.6, "HISS": 5.4, "r²SCAN": 6.9, "RPBE": 5.8}, "spread_in_decades": 1.5, "rate_over_that_with_D_for_every_moving_H": 1.8}, "reverse at 400 °C": {"log10_per_second": {"HSE06": 8.8, "HISS": 8.7, "r²SCAN": 9.6, "RPBE": 8.9}, "spread_in_decades": 0.9, "rate_over_that_with_D_for_every_moving_H": 1.6}}, "electrons_in_HSE06": {"gap of GaAs, eV": 1.25, "start": {"iao_charges": {"H218": -0.13, "Ga96": 0.05, "As86": -0.31, "Ga91": 0.33}}, "top": {"iao_charges": {"H218": -0.04, "Ga96": -0.01, "As86": -0.3, "Ga91": 0.32}, "localised orbitals over the valence edge of GaAs": [{"eV": 0.15, "spin": "both", "filling": 1.0, "largest_shares": {"As86": 0.24, "Ga96": 0.19, "H218": 0.11, "As89": 0.06}}]}, "end": {"iao_charges": {"H218": -0.01, "Ga96": -0.06, "As86": -0.17, "Ga91": 0.32}, "localised orbitals over the valence edge of GaAs": [{"eV": -0.23, "spin": "both", "filling": 1.0, "largest_shares": {"Ga96": 0.25, "As89": 0.14, "As80": 0.09}}]}}, "ends_in_HSE06": {"start": [{"atom": "H218", "bonds_angstrom": {"Ga96": 1.565}}, {"atom": "Ga96", "bonds_angstrom": {"H218": 1.565, "As80": 2.473, "As86": 2.478, "As89": 2.483}, "bond_angles_degrees": [106.6, 107.8, 107.8, 110.1, 112.0, 112.3]}, {"atom": "As86", "bonds_angstrom": {"Ga91": 2.469, "Ga96": 2.478, "Ga75": 2.484, "Hf199": 3.284}, "bond_angles_degrees": [88.4, 95.8, 102.2, 102.7, 111.4, 153.3]}, {"atom": "Ga91", "bonds_angstrom": {"O100": 1.949, "As86": 2.469, "As83": 2.48, "As87": 2.495}, "bond_angles_degrees": [104.8, 108.1, 109.3, 110.2, 111.6, 112.6]}], "end": [{"atom": "H218", "bonds_angstrom": {"As86": 1.529}}, {"atom": "Ga96", "bonds_angstrom": {"As89": 2.621, "As80": 2.705}, "bond_angles_degrees": [96.0]}, {"atom": "As86", "bonds_angstrom": {"H218": 1.529, "Ga91": 2.455, "Ga75": 2.505, "Hf199": 3.301}, "bond_angles_degrees": [90.6, 92.7, 94.2, 103.6, 105.4, 155.5]}, {"atom": "Ga91", "bonds_angstrom": {"O100": 1.95, "As87": 2.447, "As86": 2.455, "As83": 2.467}, "bond_angles_degrees": [105.2, 107.7, 108.5, 110.8, 112.1, 112.5]}]}, "near_atoms_in_HSE06_angstrom": {"start": {"H218": [0.89, 1.18, 0.37], "Ga96": [-0.07, 0.96, -0.85], "As86": [-1.42, -1.11, -0.61], "O151": [0.82, -0.99, 2.07], "Hf199": [-1.08, -1.34, 2.65], "Ga91": [-0.02, -3.13, -0.83], "O159": [-2.48, 0.21, 2.27], "Hf179": [2.61, -1.67, 1.37], "As80": [1.31, 0.94, -2.91], "O100": [1.3, -3.16, 0.6], "As89": [-1.55, 2.94, -0.95], "O112": [2.94, 0.61, 1.85], "Hf202": [1.71, 0.28, 3.56], "Ga75": [-2.74, -1.15, -2.71], "O137": [-0.35, 3.23, 2.41], "Ga81": [2.67, -1.08, -3.0], "O145": [-0.62, -3.5, 2.5], "O183": [-2.82, -2.36, 2.35], "As83": [1.31, -3.1, -2.92], "O102": [0.76, 4.4, 0.24], "Hf162": [-4.15, -1.03, 1.46], "Ga94": [-0.03, 4.81, -1.43], "Hf182": [1.21, -4.42, 2.26], "O97": [-4.56, -2.23, 0.07], "As87": [-1.37, -5.23, -0.8]}, "top, those over 0.1 Å from the start": {"H218": [0.0, 0.0, 0.0], "Ga96": [0.33, 1.4, -0.74]}, "end, those over 0.1 Å from the start": {"H218": [-0.39, -0.32, -1.1], "Ga96": [0.56, 1.53, -0.27], "As86": [-1.47, -1.29, -0.63], "Ga91": [0.01, -3.24, -0.86], "O97": [-4.48, -2.15, 0.03]}}, "other_routes_in_r²SCAN": ["Its top lies 0.01 eV over the given one's."], "run_times": ["r²SCAN relaxation in our DFT code (217 atoms): 143 s on 16 vCPUs (AMD EPYC).", "r²SCAN single point with a search for lower states in our DFT code, 4 runs (217 atoms): 219 to 690 s each on 32 vCPUs (AMD EPYC, Intel Xeon).", "sketches of the reaction's routes from a model of springs: 6 s on 2 vCPUs (AMD EPYC).", "searches for saddles and their ends with a learned potential, and not DFT (217 atoms): 26 s on one shared H100.", "r²SCAN single point in our DFT code, 4 runs (217 atoms): 124 to 192 s each on 16 vCPUs (AMD EPYC, Intel Xeon).", "r²SCAN relaxation of a reaction's end in our DFT code, 4 runs (217 atoms): 112 to 394 s each on 16 vCPUs (AMD EPYC, Intel Xeon).", "r²SCAN elastic band in our DFT code, 2 runs (217 atoms): 635 to 1,366 s each on 32 vCPUs (AMD EPYC, AMD EPYC 9755).", "HSE06 relaxation in our DFT code (217 atoms): 416 s on 32 vCPUs (AMD EPYC).", "HSE06 single point with a search for lower states in our DFT code, 4 runs (217 atoms): 73 to 78 s each on one H100.", "HSE06 relaxation of a reaction's end in our DFT code, 2 runs (217 atoms): 608 to 1,281 s each on 32 vCPUs (Intel Xeon).", "HSE06 elastic band in our DFT code (217 atoms): 127 s on one H100.", "HISS single point with a search for lower states in our DFT code, 3 runs (217 atoms): 94 to 102 s each on one H100.", "HISS single point with a search for lower states in our DFT code (217 atoms): 97 s on one H200.", "RPBE single point with a search for lower states in our DFT code, 4 runs (217 atoms): 91 to 379 s each on 32 vCPUs (AMD EPYC, Intel Xeon).", "r²SCAN displacements of hydrogen in our DFT code, 3 runs (217 atoms): 638 to 765 s each on 16 vCPUs (Intel Xeon)."]}